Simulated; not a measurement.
{"formula": "NaTi8O13", "space_group": "P1", "property": "relaxed structure and formation energy", "method": {"name": "r²SCAN+U (U = 1.4 eV on Ti)", "program": "dft", "known_error": "On oxides and halides with a U in our tests, it missed measured formation enthalpies by 0.03 eV per atom and volumes by 1% on average. Its competing phases and elements may have used any of our builds. Put on one zero, their energies agreed within 0.13 meV per atom in nine of ten, but about one magnetic run in fifty ended in another state."}, "notes": ["A learned potential took the relaxation's first steps, and DFT finished it. No distortion of lower symmetry was looked for, except any that an order of spins or orbitals brings, so the crystal may be unstable against one.", "The hull is built from a list of measured and predicted phases of these elements, in the same method. Most of those were relaxed by a learned potential and then loosely by DFT, which in a few left the potential's cell as it was.", "The energies of the metals with a U, and of O₂, F₂ and Cl₂, each have a shift that is fitted to measured formation enthalpies.", "A label such as Ti1 counts that element's sites, in the structure's order.", "The formation energy is relative to bcc Na, Ti's fitted energy and O₂'s fitted energy.", "Its gap is called direct or indirect in the zone of the magnetic cell, which is twice as large as the crystal's primitive cell and folds its bands.", "In our tests on six oxides and oxyhalides of Ti or V with one d electron, the gap in r²SCAN with a U was 0.1 to 0.7 eV too narrow in three, but about 0.8 too wide in the three whose measured gaps are only 0.1 to 0.2 eV.", "r²SCAN+U can choose the wrong magnetic order, or give one to a crystal that really has none.", "A U can give moments to a compound with one d electron that really has none, as it does the metal SrVO₃, and VO₂, whose ions really pair.", "With a U, an order of the d orbitals can distort a crystal far more than it really does."], "caution": "Some of these results are doubtful; see the notes after them.", "structure": {"cell": {"a": 6.502, "b": 6.518, "c": 6.606, "alpha": 74.38, "beta": 74.8, "gamma": 75.14}, "sites": [["Na", "1a", 0, 0, 0], ["Ti", "1a", 0.2569, 0.4062, 0.5875], ["Ti", "1a", 0.322, 0.2176, 0.1708], ["Ti", "1a", 0.452, 0.8091, 0.5172], ["Ti", "1a", 0.5265, 0.6293, 0.1263], ["Ti", "1a", 0.6407, 0.348, 0.7806], ["Ti", "1a", 0.7279, 0.1621, 0.405], ["Ti", "1a", 0.862, 0.7533, 0.7167], ["Ti", "1a", 0.9129, 0.5435, 0.3129], ["O", "1a", 0.0118, 0.2222, 0.2719], ["O", "1a", 0.1798, 0.7167, 0.628], ["O", "1a", 0.237, 0.5143, 0.2531], ["O", "1a", 0.3227, 0.2879, 0.8847], ["O", "1a", 0.4003, 0.1329, 0.4943], ["O", "1a", 0.4043, 0.9082, 0.2034], ["O", "1a", 0.5555, 0.6731, 0.8073], ["O", "1a", 0.5822, 0.4869, 0.4549], ["O", "1a", 0.6233, 0.2917, 0.1038], ["O", "1a", 0.7711, 0.069, 0.7204], ["O", "1a", 0.7762, 0.8409, 0.4141], ["O", "1a", 0.8447, 0.673, 0.0411], ["O", "1a", 0.9404, 0.4415, 0.6398]], "relaxed_in": "r²SCAN+U (U = 1.4 eV on Ti)", "before_relaxation": {"source": "a calculated one from the Materials Project", "space_group": "R-3", "cell": {"a": 7.723, "c": 14.009}, "sites": [["Na", "3a", 0, 0, 0], ["Ti", "6c", 0, 0, 0.2295], ["Ti", "18f", 0.0308, 0.2365, 0.4195], ["O", "3b", 0, 0, 0.5], ["O", "18f", 0.0345, 0.2191, 0.6713], ["O", "18f", 0.0714, 0.238, 0.1606]]}}, "values": {"formation_energy_eV_per_atom": -3.067, "energy_above_hull_meV_per_atom": 39, "band_gap_eV": 0.9, "gap_is_direct": true, "least_direct_gap_eV": 0.9, "density_g_per_cm3": 4.0, "volume_Å3_per_atom": 11.59, "magnetic_order": "antiferromagnetic", "kind_of_order_is_decided_in_this_method": true, "net_moment_μB_per_formula_unit": 0.0, "dimensions_of_bonding": 3, "is_polar": true, "nearest_neighbours_Å": {"Ti–O": 1.82, "Na–O": 2.51}, "neighbours": {"Na": "10 O at 2.51 to 3.35 Å and 4 Ti at 3.08 to 3.22 Å [2 more O at 3.70 to 3.78 Å]", "Ti1, Ti3, Ti4, Ti5, Ti6, Ti7 and Ti8": "6 O at 1.88 to 2.21 Å [TiO₆ octahedron, uneven bonds, angles 77 to 110°]", "Ti2": "6 O at 1.82 to 2.22 Å [TiO₆ octahedron, uneven bonds, angles 78 to 103°]", "O1, O10 and O12": "3 Ti at 1.88 to 2.10 Å and 1 Na at 2.51 to 2.62 Å", "O2": "3 Ti (1 at 1.91, 1 at 1.96 and 1 at 2.03 Å)", "O3, O5 and O7": "4 Ti at 1.96 to 2.22 Å", "O4 and O6": "3 Ti at 1.82 to 2.10 Å and 1 Na at 2.99 to 3.11 Å", "O8": "6 Ti at 2.16 to 2.21 Å", "O9 and O11": "4 Ti at 2.02 to 2.16 Å and 1 Na at 2.74 to 2.80 Å", "O13": "4 Ti at 1.96 to 2.13 Å and 1 Na at 3.21 Å"}, "shortest_distances_of_other_pairs_Å": {"Ti–Ti": 2.89}, "lowest_mixture_of_other_formulas": [{"formula": "Ti2O3", "space_group": "Immm", "share_of_atoms": 0.682, "formation_energy_eV_per_atom": -3.146, "structure_is_from": "OQMD"}, {"formula": "NaTi2O4", "space_group": "P2_1/c", "share_of_atoms": 0.318, "formation_energy_eV_per_atom": -3.023, "structure_is_from": "the Materials Project"}], "energy_above_that_mixture_meV_per_atom": 39}, "notes_on_the_results": {"notes": ["The crystal's relaxation began in space group R-3 with 22 atoms in the primitive cell, and didn't keep that symmetry.", "Through its 10 O, Na shares faces with 5 Ti, edges with 2 Ti, and corners with 15 Ti. Through its 6 O, each Ti shares a face with 0 to 1 Na, edges with 0 to 1 Na and 6 to 7 Ti, and corners with 1 to 3 Na and 3 to 4 Ti (Ti–O–Ti 154 to 179°).", "No other structure of this formula was found to lie lower.", "Against the structure on which the magnetic orders were first compared, the lowest one's relaxation strains the crystal by up to 1.8% and shifts atoms by up to 0.56 Å.", "Occupations of the d shells' natural orbitals, out of 1 for each spin, with U = 1.4 eV on Ti: Ti2, majority 0.28 × 2, 0.21, 0.19, 0.17 and minority 0.28, 0.27, 0.22, 0.18, 0.15; Ti7, majority 0.92, 0.23, 0.21, 0.12 × 2 and minority 0.22, 0.20, 0.12, 0.11, 0.09; Ti1, majority 0.91, 0.24, 0.21, 0.14, 0.12 and minority 0.22, 0.20, 0.12, 0.11, 0.09; Ti8, majority 0.88, 0.25, 0.20, 0.17, 0.14 and minority 0.23, 0.19, 0.13, 0.12, 0.08. Other sites are left out.", "The electrons with a U may settle in several states, and this is the lowest that a search found in this cell. The orbitals with a U have less symmetry than the starting structure, and the atoms were free to follow."]}, "run_times": {"relaxation_and_ground_state": ["The learned potential PET-MAD, first guess at the structure, which DFT may not use (22 atoms): 13 s on 4 vCPUs (AMD EPYC).", "r²SCAN+U single point, 2 runs (22 atoms): 10 s (5×5×5 k-mesh, light settings) and 13 s (50 k-points, spin-polarised) on 4 vCPUs (AMD EPYC).", "r²SCAN+U single point, 116 runs: from 12 s (22 atoms, 5×5×5 k-mesh, spin-polarised, light settings) to 7.8 min (44 atoms, 90 k-points, spin-polarised) on 16 vCPUs, summing to 1.9 h.", "r²SCAN+U search for the lowest filling of the orbitals, 2 runs (22 atoms, spin-polarised, light settings): 4.5 min (12 k-points) and 4.7 min (3×3×3 k-mesh) on 4 vCPUs (AMD EPYC).", "r²SCAN+U search for the lowest filling of the orbitals, 2 runs (44 atoms, 8 k-points, spin-polarised, light settings): 2.2 to 6.9 min each on 16 vCPUs (AMD EPYC).", "r²SCAN+U relaxation, 18 runs: from 16 s (22 atoms, 162 k-points, spin-polarised, 2 steps) to 13 min (44 atoms, 48 k-points, spin-polarised, 22 steps) on 16 vCPUs, summing to 70 min.", "r²SCAN+U single point, 20 runs (spin-polarised): from 43 s (22 atoms, 5×5×5 k-mesh, light settings) to 7.7 min (44 atoms, 96 k-points) on 16 vCPUs (AMD EPYC), summing to 52 min.", "r²SCAN+U single point (44 atoms, 90 k-points, spin-polarised): 8.0 min on 32 vCPUs (AMD EPYC).", "r²SCAN+U relaxation, with its SCF unconverged (22 atoms, 80 k-points, spin-polarised): 4.0 min on 16 vCPUs (AMD EPYC).", "r²SCAN+U relaxation (22 atoms, 80 k-points, spin-polarised, 15 steps): 24 min on 32 vCPUs (AMD EPYC).", "r²SCAN+U relaxation (44 atoms, 48 k-points, spin-polarised, 9 steps): 14 min on 16 vCPUs (AMD EPYC).", "r²SCAN+U relaxation, unconverged, 2 runs (22 atoms, 80 k-points, spin-polarised): 12 min (42 steps) and 15 min (43 steps) on 16 vCPUs (AMD EPYC).", "r²SCAN+U single point, with its SCF unconverged (44 atoms, 90 k-points, spin-polarised): 13 min on 16 vCPUs (AMD EPYC).", "r²SCAN+U single point with band energies, 2 runs (44 atoms, 90 k-points, spin-polarised): 2.1 min (bands at 44 k-points) and 3.4 min (bands at 155 k-points) on 16 vCPUs (AMD EPYC).", "Together these used 99 vCPU-hours."]}}